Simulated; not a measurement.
{"formula": "Zr2TaFe8Al", "space_group": "R3m", "property": "relaxed structure and formation energy", "method": {"name": "r²SCAN", "program": "dft", "known_error": "On magnetic metals in our tests, it missed measured formation enthalpies by 0.08 eV per atom and volumes by 2% on average. Its competing phases and elements may have used any of our builds. Put on one zero, their energies agreed within 0.13 meV per atom in nine of ten, but about one magnetic run in fifty ended in another state."}, "notes": ["A learned potential took the relaxation's first steps, and DFT finished it. No distortion of lower symmetry was looked for, except any that an order of spins or orbitals brings, so the crystal may be unstable against one.", "The values with spin–orbit coupling rest on a further run, with no atom moved and the spins started along c. All the others leave it out.", "The hull is built from a list of measured and predicted phases of these elements, in the same method. Most of those were relaxed by a learned potential and then loosely by DFT, which in a few left the potential's cell as it was.", "In our tests the cohesive energies of 22 transition metals missed by 0.4 eV per atom on average, and a compound carries its elements' errors in proportion.", "The states at the Fermi level are averaged over about 0.1 eV.", "A label such as Zr1 counts that element's sites, in the structure's order.", "Our list of phases has no other structure of this formula, so none was compared.", "r²SCAN puts the magnetic metals Cr, Fe and Co too low in energy beside many of their compounds, so one that has been made can seem unstable, most of all where that element is among its competing phases. In our tests, the formation energies of CoSb, Co₂P, Zr₂Co, HfCo₂, FeGe, FeSi and Cr₃Si lay about 0.1 to 0.2 eV per atom above measured ones, but those of Pt's alloys with Cr or Fe (CrPt₃, FePt, FePt₃ and Fe₃Pt) lay about as far below.", "The magnetic orders were compared without spin–orbit coupling, which is strong on Ta, and can change which is lowest.", "r²SCAN can give a metal moments that are too large, or that the real one lacks, and can choose the wrong order."], "structure": {"cell": {"a": 4.908, "c": 24.036}, "sites": [["Zr", "3a", 0, 0, 0], ["Zr", "3a", 0, 0, 0.4957], ["Ta", "3a", 0, 0, 0.6222], ["Fe", "3a", 0, 0, 0.3097], ["Fe", "3a", 0, 0, 0.8096], ["Fe", "9b", 0.1669, 0.8331, 0.8935], ["Fe", "9b", 0.168, 0.832, 0.3931], ["Al", "3a", 0, 0, 0.124]], "relaxed_in": "r²SCAN", "before_relaxation": {"source": "a calculated one, made by putting other elements into a structure from the Materials Project or the Crystallography Open Database and relaxing it with the learned potential PET-OMat", "space_group": "R3m", "cell": {"a": 4.866, "c": 23.857}, "sites": [["Zr", "3a", 0, 0, 0], ["Zr", "3a", 0, 0, 0.4948], ["Ta", "3a", 0, 0, 0.6207], ["Fe", "3a", 0, 0, 0.3094], ["Fe", "3a", 0, 0, 0.8091], ["Fe", "9b", 0.1671, 0.8329, 0.8932], ["Fe", "9b", 0.1678, 0.8322, 0.3929], ["Al", "3a", 0, 0, 0.1238]]}}, "values": {"formation_energy_eV_per_atom": -0.168, "energy_above_hull_meV_per_atom": 32, "cohesive_energy_eV_per_atom": 5.19, "band_gap_eV": 0.0, "states_at_fermi_level_per_eV_per_atom": 0.54, "unenhanced_sommerfeld_coefficient_mJ_per_K2_per_mol_of_atoms": 1.28, "density_g_per_cm3": 8.32, "volume_Å3_per_atom": 13.93, "magnetic_order": "ferrimagnetic", "kind_of_order_is_decided_in_this_method": true, "net_moment_μB_per_formula_unit": 15.27, "formation_energy_with_spin_orbit_eV_per_atom": -0.17, "band_gap_with_spin_orbit_eV": 0.0, "states_at_fermi_level_with_spin_orbit_per_eV_per_atom": 0.52, "dimensions_of_bonding": 3, "is_polar": true, "nearest_neighbours_Å": {"Fe–Fe": 2.43, "Zr–Fe": 2.84, "Fe–Al": 2.85, "Ta–Fe": 2.87}, "neighbours": {"Zr1": "12 Fe (6 at 2.84, 3 at 2.89 and 3 at 2.93 Å), 1 Al at 2.98 Å and 3 Ta at 3.03 Å", "Zr2": "12 Fe (3 at 2.85, 3 at 2.87 and 6 at 2.90 Å), 3 Al at 2.98 Å and 1 Ta at 3.04 Å", "Ta": "12 Fe (9 at 2.87 and 3 at 2.88 Å) and 4 Zr (3 at 3.03 and 1 at 3.04 Å)", "Fe1": "6 Fe (3 at 2.44 and 3 at 2.46 Å), 3 Ta at 2.88 Å and 3 Zr at 2.89 Å [icosahedron]", "Fe2": "6 Fe (3 at 2.44 and 3 at 2.47 Å), 3 Al at 2.87 Å and 3 Zr at 2.87 Å [icosahedron]", "Fe3": "6 Fe at 2.44 to 2.47 Å, 1 Al at 2.85 Å, 2 Ta at 2.87 Å and 3 Zr (2 at 2.90 and 1 at 2.93 Å) [icosahedron]", "Fe4": "6 Fe at 2.43 to 2.47 Å, 3 Zr (2 at 2.84 and 1 at 2.85 Å), 1 Ta at 2.87 Å and 2 Al at 2.90 Å [icosahedron]", "Al": "12 Fe (3 at 2.85, 3 at 2.87 and 6 at 2.90 Å) and 4 Zr at 2.98 Å"}, "lowest_mixture_of_other_formulas": [{"formula": "ZrFe2", "space_group": "Fd-3m", "share_of_atoms": 0.333, "formation_energy_eV_per_atom": -0.199, "structure_is_from": "the Materials Project"}, {"formula": "ZrFe5", "space_group": "F-43m", "share_of_atoms": 0.333, "formation_energy_eV_per_atom": -0.113, "structure_is_by_analogy": true}, {"formula": "Fe2TaAl", "space_group": "Fm-3m", "share_of_atoms": 0.333, "formation_energy_eV_per_atom": -0.289, "structure_is_from": "the Materials Project"}], "energy_above_that_mixture_meV_per_atom": 32}, "notes_on_the_results": {"notes": ["The formation energy is relative to ω-Zr (lower in r²SCAN than its usual form), bcc Ta, ferromagnetic bcc Fe and fcc Al."]}, "run_times": {"relaxation_and_ground_state": ["r²SCAN single point, 3 runs (12 atoms, spin-polarised): from 41 s (64 k-points) to 74 s (256 k-points, light settings) on 4 vCPUs (AMD EPYC), summing to 2.9 min.", "r²SCAN relaxation, 4 runs (spin-polarised): from 23 s (12 atoms, 256 k-points, 5 steps) to 51 s (12 atoms, 256 k-points, 6 steps) on 16 vCPUs (AMD EPYC), summing to 2.3 min.", "r²SCAN single point, 14 runs (12 atoms, 256 k-points, light settings): from 19 s to 63 s (spin-polarised) on 4 vCPUs (AMD EPYC), summing to 8.1 min.", "r²SCAN single point, 15 runs (spin-polarised): from 14 s (24 atoms, 128 k-points, light settings) to 49 s (12 atoms, 256 k-points, light settings) on 16 vCPUs (AMD EPYC), summing to 6.6 min.", "r²SCAN single point with band energies (12 atoms, 512 k-points, bands at 150 k-points, spin-polarised): 36 s on 16 vCPUs (AMD EPYC).", "r²SCAN single point with density of states (12 atoms, 108 k-points, 864-point k-mesh for the density of states, spin-polarised): 18 s on 16 vCPUs (AMD EPYC).", "r²SCAN+SOC single point with density of states (12 atoms, 108 k-points, 864-point k-mesh for the density of states): 55 s on 16 vCPUs (AMD EPYC).", "Together these used 3.6 vCPU-hours."]}}